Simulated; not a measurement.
{"formula": "KHgCoCl5", "space_group": "C2/c", "property": "orbital make-up of the electronic states", "method": {"name": "r²SCAN+U+rVV10 (U = 2.3 eV on Co), with Löwdin's projections of the states", "program": "our DFT code", "known_error": "In our tests on eleven compounds of Cr to Ni, VASP's U, which acts on other orbitals than our DFT code's, gave the d states 1 to 9 points more of the valence edge, in one made the lowest empty state another band's, and moved the d states' centre up by up to 0.4 eV and the anion's p down by up to 0.6 in the five where those were compared, while another choice of orbitals often changes a share by 10 to 60% of itself."}, "notes": ["Our DFT code projects the states on free atoms' orbitals, made orthogonal by Löwdin's method, and our own script averages over energy, so counts and shares are approximate.", "A shell's centre is the mean energy of the middle 80% of its filled states, over all its element's atoms, and its marks are the means around their 10% and 90% points. Its count includes its share of the bonds, so a formally empty shell has one too.", "Energies are from the valence-band top, and states are counted down to −12 eV, or −17 for K 3p, Hg 5d and Cl 3p. A shell may have gaps between its marks, so its centre is a mean and needn't be a level. Weight in a distant band can pull a mark far out, and the centre too.", "The U lowers the filled states of the shell that it acts on and raises the empty ones, so these figures depend on its size.", "The shares of the highest filled and the lowest empty state are means over any states that are degenerate with them. Those within 0.3 eV can differ, since a flatter band nearby can outweigh that state.", "These states are calculated without spin–orbit coupling, which would split Hg 5d.", "The remaining notes are on the crystal's structure and ground state.", "In our tests on five chlorides and bromides, the gap in r²SCAN with a U was up to 1.5 eV too narrow.", "r²SCAN+U+rVV10 can choose the wrong magnetic order, or give one to a crystal that really has none."], "caution": "Some of these results are doubtful; see the notes after them.", "structure": {"cell": {"a": 8.693, "b": 11.793, "c": 8.97, "beta": 111.66}, "sites": [["K", "4e", 0, 0.3564, 0.25], ["Hg", "4a", 0, 0, 0], ["Co", "4e", 0, 0.6832, 0.25], ["Cl", "4e", 0, 0.0917, 0.25], ["Cl", "8f", 0.1291, 0.2091, 0.622], ["Cl", "8f", 0.1746, 0.4276, 0.9502]], "relaxed_in": "r²SCAN+U+rVV10 (U = 2.3 eV on Co)", "starting_structure": "a calculated one from the Alexandria database"}, "values": {"filled_shells": {"K 3p": {"electrons_per_atom": 6.0, "centre_eV": -11.67, "lower_mark_eV": -11.7, "upper_mark_eV": -11.6}, "Hg 5d": {"electrons_per_atom": 10.0, "centre_eV": -5.44, "lower_mark_eV": -6.1, "upper_mark_eV": -3.6}, "Co 3d": {"electrons_per_atom": 7.2, "centre_eV": -2.87, "lower_mark_eV": -4.7, "upper_mark_eV": -0.4}, "Cl 3p": {"electrons_per_atom": 5.6, "centre_eV": -1.88, "lower_mark_eV": -4.1, "upper_mark_eV": -0.6}}, "shares_within_0.3_eV_of_the_valence_band_top_percent": {"Cl 3p": 60, "Co 3d": 33, "Hg 5d": 5, "the rest": 1}, "shares_within_0.3_eV_of_the_conduction_band_bottom_percent": {"Cl 3p": 26, "Co 3d": 9, "the rest": 65}, "shares_of_the_highest_filled_state_percent": {"Cl 3p": 66, "Co 3d": 25, "Hg 5d": 8, "the rest": 1}, "shares_of_the_lowest_empty_state_percent": {"Cl 3p": 23, "Co 3d": 3, "the rest": 74}}, "ground_state": {"method": "r²SCAN+U+rVV10", "program": "our DFT code", "energy_above_hull_meV_per_atom": 41, "magnetic_order": "antiferromagnetic"}, "notes_on_the_results": {"notes": ["The highest energy at which K 3p holds most of the states is −11.59 eV, and the next band begins 4.65 eV above that.", "The rest of the states lies in shells that aren't named, such as most elements' outer s, or in no orbital, as between the atoms. At the conduction-band bottom it is so large that the named shells are a poor description. Most metals' empty p shells aren't projected on, so their neighbours' counts and shares take in part of that weight.", "The remaining notes are on the crystal's structure and ground state.", "The electrons with a U may settle in several states, and this is the lowest that a search found in this cell."]}, "run_times": {"this_property": ["Our DFT code, r²SCAN+U+rVV10 single point with density of states (32 atoms, 3×3×3 k-mesh, 245-point k-mesh for the density of states, spin-polarised): 6.5 min on 16 vCPUs (Intel Xeon)."]}}